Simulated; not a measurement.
{"formula": "Rb2As2Se3S", "space_group": "P1", "property": "Bader charges", "method": {"name": "r²SCAN+rVV10, with Bader's analysis of the density", "program": "our DFT code", "known_error": "In our tests on over 100 crystals, our DFT code's and VASP's mean charges of an element differed by 0.01 e in the median, and by about 0.3 e at most, in perchlorates, where our DFT code's match a calculation with all the electrons."}, "notes": ["Sites are numbered by element in the order of the structure's list, and are given only where an element's atoms differ by 0.05 e or more.", "A Bader charge is not an oxidation state: in a salt it's usually smaller, and in an alloy it also counts how the atoms share the space.", "Our own script averages the atoms' charges, and gives any maximum of the density on a bond between two like atoms of a non-metal or metalloid to those atoms.", "The remaining notes are on the crystal's structure and ground state.", "The gap in r²SCAN+rVV10 is typically 20 to 30% too narrow, by our tests."], "caution": "The crystal's structure or ground state is in some doubt; see the notes after the results.", "values": {"mean_charges_e": {"Rb": 0.82, "As": 0.58, "Se": -0.64, "S": -0.88}, "charges_of_unlike_sites_e": {"As1": 0.51, "As2": 0.65, "Se1": -0.58, "Se2": -0.69, "Se3": -0.65}, "mean_basin_volumes_Å3": {"Rb": 29.1, "As": 24.5, "Se": 37.9, "S": 35.7}}, "structure": {"cell": {"a": 6.496, "b": 6.798, "c": 6.767, "alpha": 113.93, "beta": 101.28, "gamma": 99.97}, "sites": [["Rb", "1a", 0, 0, 0], ["Rb", "1a", 0.4006, 0.4018, 0.7385], ["As", "1a", 0.6512, -0.0623, 0.4577], ["As", "1a", 0.8031, 0.4357, 0.351], ["Se", "1a", 0.4551, 0.5306, 0.3003], ["Se", "1a", 0.5216, -0.014, 0.1338], ["Se", "1a", 0.9984, 0.8665, 0.4499], ["S", "1a", 0.8956, 0.4554, 0.6857]], "relaxed_in": "r²SCAN+rVV10", "starting_structure": "a calculated one from the Open Quantum Materials Database"}, "ground_state": {"method": "r²SCAN+rVV10", "program": "our DFT code", "energy_above_hull_meV_per_atom": 29, "magnetic_order": "none"}, "notes_on_the_results": {"notes": ["The remaining notes are on the crystal's structure and ground state.", "The crystal's relaxation moved far from the starting structure."]}, "run_times": {"this_property": ["Our DFT code, r²SCAN+rVV10 single point with Bader charges (8 atoms, 180 k-points): 24 s on 16 vCPUs (Intel Xeon)."]}}